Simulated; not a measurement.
{"formula": "Ba8Bi10O27", "space_group": "R-3", "property": "surface energy and work function", "of": {"face": "(0 1 -1 2)", "terminations": ["O, with half a plane of O at 0.63 Å and BaBi at 0.76 Å beneath it as cut", "half a plane of O, with O at 0.41 Å and BaBi at 0.72 Å beneath it as cut"]}, "method": {"name": "r²SCAN on a slab", "program": "dft"}, "notes": ["The cut isn't flat, but goes round some atoms.", "The slab's two sides differ, so its energy and stress are their means, and any pair of numbers is in the order of the terminations.", "The slab is bare and stoichiometric. A learned potential (PET-OMat) chose its cut and starting positions, from which r²SCAN relaxed it, with its middle held.", "The values leave out spin–orbit coupling."], "caution": "Some of these results are doubtful; see the notes after them.", "values": {"mean_surface_energy_J_per_m2": null, "work_function_eV": null}, "structure": {"cell": {"a": 10.747, "c": 22.488}, "sites": [["Ba", "6c", 0, 0, 0.1622], ["Ba", "18f", 0.0035, 0.341, 0.6074], ["Bi", "3a", 0, 0, 0], ["Bi", "3b", 0, 0, 0.5], ["Bi", "6c", 0, 0, 0.3418], ["Bi", "18f", 0.0006, 0.3311, 0.4443], ["O", "9d", 0.5, 0, 0.5], ["O", "18f", 0.0126, 0.8136, 0.2928], ["O", "18f", 0.0178, 0.1701, 0.0565], ["O", "18f", 0.0266, 0.5043, 0.8423], ["O", "18f", 0.0444, 0.8784, 0.5863]], "relaxed_in": "r²SCAN", "starting_structure": "a calculated one from the Alexandria database", "slab": {"atoms": 90, "thickness_A": 14.3, "surface_cell": {"a": 9.73, "b": 10.75, "gamma": 90.0}}}, "ground_state": {"method": "r²SCAN", "program": "dft", "energy_above_hull_meV_per_atom": 78, "magnetic_order": "none"}, "notes_on_the_results": {"notes": ["More than 3.5 Å below the face, neighbouring atoms move 0.8 Å against each other as the slab relaxes, so it may no longer be a piece of this crystal. So its figures are unreliable, and none is given as a value.", "The cut breaks 13.4 Ba–O (2.79 to 3.22 Å) and 7.6 Bi–O (2.16 to 2.35 Å) bonds per nm², besides 4.8 Ba–O (3.60 Å) contacts, for the two new faces together.", "The remaining notes are on the crystal's structure and ground state.", "The ground state's bands, in r²SCAN, touch or overlap only slightly, and that functional can close a real gap."], "on_the_method": {"known_error": "None applies, since it gives no value."}}, "run_times": {"this_property": ["The learned potential PET-OMat, first guess at the structure, which DFT may not use (45 atoms): 15 s on 4 vCPUs (AMD EPYC).", "The learned potential PET-OMat, screening and relaxations of candidate slabs, 4 runs: from 2.4 min (at most 112 atoms, 1 face) to 16 min (at most 200 atoms, 10 faces) on 16 vCPUs (Intel Xeon), summing to 27 min.", "r²SCAN relaxation in a fixed cell, 6 runs (90 atoms, 16 k-points, cell with vacuum): from 90 s (8 steps) to 7.1 min (17 steps) on 16 vCPUs (AMD EPYC), summing to 23 min.", "r²SCAN single point, 9 runs: from 70 s to 6.6 min (both of those: 90 atoms, 36 k-points, cell with vacuum) on 16 vCPUs, summing to 33 min.", "Together these used 22 vCPU-hours.", "These runs were for 6 cuts of its faces together."]}}